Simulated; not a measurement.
{"formula": "TaFeSi", "space_group": "Cmcm", "property": "magnetic ground state among collinear orders", "method": {"name": "r²SCAN", "program": "dft", "known_error": "On metals of V to Ni other than oxides and halides in our tests, it told rightly whether a magnet has a net moment or is an antiferromagnet in 82 of 96, made strong magnets' net moments 14% too large on average, and gave moments to 13 of 22 that have no magnetic order. Its competing phases and elements may have used any of our builds. Put on one zero, their energies agreed within 0.13 meV per atom in nine of ten, but about one magnetic run in fifty ended in another state."}, "notes": ["The moments are spins alone, and a site's is that within a sphere whose radius is about 0.4 of its atom's shortest bond.", "The values with spin–orbit coupling rest on a further run, with no atom moved and the spins started along c. All the others leave it out.", "r²SCAN puts the magnetic metals Cr, Fe and Co too low in energy beside many of their compounds, so one that has been made can seem unstable, most of all where that element is among its competing phases.", "Plain r²SCAN's moments in the antiferromagnetic metals that we tested were about right where the measured ones are large, but 1 to 2 μB too high where those are about 2 μB or less. Plain r²SCAN also gives moments, small or large, to many metals that have no magnetic order."], "caution": "Some of these results are doubtful; see the notes after them.", "values": {"magnetic_order": "antiferromagnetic", "kind_of_order_is_decided_in_this_method": true, "net_moment_μB_per_formula_unit": 0.0, "site_moments_μB": {"Fe": [1.78, -1.78]}, "with_spin_orbit": {"sizes_of_spin_moments_μB": {"Fe": 1.78}}, "without_it_on_the_same_k_points": {"sizes_of_spin_moments_μB": {"Fe": 1.78}}, "list_of_orders": [{"order": "the ground state's order (spins opposed in none of the Fe–Fe pairs at 2.42 Å, all at 3.65 Å and half at 4.90 Å)", "energy_meV_per_magnetic_atom": -50}, {"order": "spins opposed in none of the Fe–Fe pairs at 2.42 Å, half at 3.65 Å and 3/4 at 4.90 Å", "energy_meV_per_magnetic_atom": -48}, {"order": "spins opposed in none of the Fe–Fe pairs at 2.42 Å, none at 3.65 Å and all at 4.90 Å", "energy_meV_per_magnetic_atom": -44}, {"order": "spins opposed in none of the Fe–Fe pairs at 2.42 Å, half at 3.65 Å and 1/4 at 4.90 Å", "energy_meV_per_magnetic_atom": -25}, {"order": "parallel spins (1.4 μB on Fe)", "energy_meV_per_magnetic_atom": 0}, {"order": "spins opposed in all of the Fe–Fe pairs at 2.42 Å, all at 3.65 Å and half at 4.90 Å", "energy_meV_per_magnetic_atom": 182}]}, "structure": {"cell": {"a": 3.67, "b": 9.091, "c": 4.846}, "sites": [["Ta", "4c", 0, 0.287, 0.25], ["Fe", "4a", 0, 0, 0], ["Si", "4c", 0, 0.5845, 0.25]], "relaxed_in": "r²SCAN", "starting_structure": "a calculated one from the Alexandria database"}, "ground_state": {"method": "r²SCAN", "program": "dft", "energy_above_hull_meV_per_atom": 39}, "notes_on_the_results": {"notes": ["By their coarse meshes of k-points, the list's energies can be several meV off.", "The crystal lies 39 meV per atom above another structure of this formula, one from the Materials Project in space group Pnma.", "Spins are parallel out to 2.42 Å, and opposed in all of the Fe–Fe pairs at 3.67 Å and in all at 4.40 Å. The spins form alternating (110) layers, 3.4 Å apart.", "This is the lowest state found from 17 collinear starts. The list's distances and energies, per Fe, are from rougher runs with fewer k-points, on the structure relaxed from parallel spins. With the two compared states relaxed and with the full k-points, this state lies 53 meV per Fe below parallel spins. The list leaves out further states, from +54 up.", "In its magnetic order, a distortion strains the crystal by up to 0.3% and shifts atoms by up to 0.01 Å, which is averaged out in the structure that is given."]}}